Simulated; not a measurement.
{"formula": "Cd3P2", "space_group": "P4_2/nmc", "property": "relaxed structure and ground state", "method": {"name": "PBE", "program": "VASP 6.6.1", "in_general": "The crystal is relaxed with density functional theory in VASP, a plane-wave PAW code, using PBE, a GGA functional, with spin. DFT starts from a learned potential's guess (PET-MAD or PET-OMat) where that lies near the starting structure, and from the starting structure too where the guess goes far. A few collinear magnetic orders are tried wherever a moment survives, and the relaxation keeps the starting symmetry unless such an order lowers it. All this is at 0 K, for perfectly ordered crystals, without zero-point energy, spin–orbit coupling, a Hubbard U or long-range dispersion forces. VASP gives the energies, forces and stresses, and our own optimiser moves the atoms and the cell, with the stress corrected for the finite cutoff.", "caveats": ["This is the tetragonal Cd₃P₂, of the Zn₃P₂ type. It has also been described as cubic."]}, "structure": {"origin_choice": 2, "cell": {"a": 8.864, "c": 12.449}, "sites": [["Cd", "8g", 0.25, 0.0393, 0.1331], ["Cd", "8g", 0.25, 0.5067, 0.4013], ["Cd", "8g", 0.25, 0.5352, 0.8506], ["P", "4c", 0.75, 0.25, 0.0083], ["P", "4d", 0.25, 0.25, 0.4918], ["P", "8f", 0.0079, 0.9921, 0.25]], "relaxed_in": "PBE", "starting_structure": "a calculated one from the Materials Project", "before_relaxation": {"space_group": "P4_2/nmc", "origin_choice": 2, "cell": {"a": 8.803, "c": 12.35}, "sites": [["Cd", "8g", 0.25, 0.0389, 0.1323], ["Cd", "8g", 0.25, 0.5069, 0.4002], ["Cd", "8g", 0.25, 0.5353, 0.8505], ["P", "4c", 0.75, 0.25, 0.0078], ["P", "4d", 0.25, 0.25, 0.4909], ["P", "8f", 0.0075, 0.9925, 0.25]]}}, "values": {"volume_Å3_per_atom": 24.45, "density_g_per_cm3": 5.42, "formation_energy_eV_per_atom": -0.08, "band_gap_eV": 0.0, "magnetic_order": "none"}, "notes_on_the_results": {"notes": ["Relaxed Cd₃P₂: space group P4_2/nmc, 40 atoms in the primitive cell, 24.45 Å³ per atom, 5.42 g/cm³", "Neighbours: Cd1 has 4 P (1 at 2.57, 2 at 2.63 and 1 at 3.11 Å) [CdP₄ tetrahedron, uneven bonds, angles 101 to 120°]. Cd2 has 4 P (1 at 2.53, 1 at 2.54 and 2 at 2.86 Å, the nearest two 122° apart) [CdP₄ tetrahedron, uneven bonds, angles 97 to 122°]. Cd3 has 4 P (1 at 2.59, 2 at 2.63 and 1 at 3.08 Å) [CdP₄ tetrahedron, uneven bonds, angles 99 to 120°]. P1 has 6 Cd (2 at 2.53, 2 at 2.59 and 2 at 3.11 Å). P2 has 6 Cd (2 at 2.54, 2 at 2.57 and 2 at 3.08 Å). P3 has 6 Cd (4 at 2.63 and 2 at 2.86 Å). The shortest Cd–Cd distance is 3.36 Å.", "Formation energy: −0.080 eV per atom, from hcp Cd (space group P6_3/mmc) and black P (space group Cmce; measured enthalpies usually start from red P or else from white P, which lies higher).", "Magnetism: no moments. No lower state came from starting with parallel spins.", "Band gap (PBE): none, or under 0.05 eV, as the valence and conduction bands touch or nearly do. The density of states at the Fermi level, averaged over about 0.1 eV, is under 0.02 per eV per atom."]}, "run_times": {"this_calculation": ["The learned potential PET-MAD, first guess at the structure, which DFT may not use (40 atoms): 13 s on 4 vCPUs (AMD EPYC).", "VASP, PBE single point, 4 runs (40 atoms): from 2.6 min (36 k-points, light settings) to 7.2 min (36 k-points, spin-polarised, light settings) on 32 vCPUs, summing to 18 min.", "The learned potential PET-OMat, finite-difference Hessian to precondition DFT's relaxation (40 atoms): 10 s on 4 vCPUs (AMD EPYC).", "VASP, PBE relaxation (40 atoms, 36 k-points, 3 steps): 11 min on 32 vCPUs (Intel Xeon).", "VASP, PBE single point with band energies (40 atoms, 64 k-points, bands at 107 k-points): 31 min on 32 vCPUs (Intel Xeon).", "Together these used 32 vCPU-hours."]}}